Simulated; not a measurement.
{"formula": "Ti2Ta4W3", "space_group": "P-3m1", "property": "optical response and colour of a metal", "method": {"name": "r²SCAN", "program": "dft", "known_error": "In our tests on 21 metals, its reflectance near 633 nm missed the measured one by 4 percentage points in the median, but by 19 to 28 in copper, TiN and AuAl₂, and in an earlier test by 38 in VN."}, "notes": ["The spectrum is that of independent particles, without local fields or spin–orbit coupling. The free electrons' damping isn't calculated, but taken as 0.1 eV. The transitions between bands are smeared by 0.1 eV, and their lifetimes, which would smooth peaks and dips, are left out.", "A reflectance is a flat surface's at normal incidence, and the colour is that of its mirror reflection in daylight. They and ε are means over polarisations. The film is free-standing and has that mean ε, and the sunlight is AM1.5G. The sphere is far smaller than the wavelength, and a value for a range is a mean over photon energy.", "These are the figures of the magnetic order that is given, and can change much with that order. The plasma energy and colour can be far off if the moments are false.", "The lowest plasmon is taken as the first energy at which ε₁ rises through zero with an ε₂ under 2, or under 5 if that zero is sharp. The strongest peak of energy loss can lie far higher. Over 8 eV ε₁ often grazes zero, so the plasmon can be many eV wide, and another zero could have counted. Its energy hasn't been tested against measurement."], "caution": "The crystal's structure or ground state is in some doubt; see the notes after the results.", "structure": {"cell": {"a": 4.554, "c": 8.475}, "sites": [["Ti", "2d", "1/3", "2/3", 0.2291], ["Ta", "2c", 0, 0, 0.3323], ["Ta", "2d", "1/3", "2/3", 0.8891], ["W", "1a", 0, 0, 0], ["W", "2d", "1/3", "2/3", 0.5564]], "relaxed_in": "r²SCAN", "starting_structure": "a calculated one from the Alexandria database"}, "values": {"unscreened_plasma_energy_of_free_electrons_eV": 4.83, "least_unscreened_plasma_energy_over_polarisations_eV": 4.64, "polarisation_of_plasmon_and_onset": "none, as they are those of the mean ε", "lowest_plasmon_eV": 22.1, "interband_onset_eV": null, "reflectance_percent": {"450 nm": 47, "550 nm": 47, "633 nm": 48, "650 nm": 49}, "permittivity_at_633_nm": {"ε1": 0.2, "ε2": 15}, "interband_ε2": {"0.5 eV": 145, "0.75 eV": 87, "1 eV": 35, "1.25 eV": 17, "1.5 eV": 12, "2 eV": 15, "3 eV": 17, "5 eV": 18}, "colour_CIELAB": {"L*": 74, "a*": 1, "b*": 1, "C*": 1}, "sunlight_absorbed_by_an_opaque_piece_percent": 36, "daylight_through_a_10_nm_film_percent": 28, "width_of_hyperbolic_range_eV": 0.0, "absorption_of_a_small_sphere_in_water_um2_per_um3": {"400 to 700 nm": 14, "700 to 1350 nm": 5.5}, "mean_interband_ε2_from_800_to_2500_nm": 52}, "ground_state": {"method": "r²SCAN", "program": "dft", "energy_above_hull_meV_per_atom": 47, "magnetic_order": "antiferromagnetic"}, "notes_on_the_results": {"notes": ["The free electrons' plasma energy is 4.83 eV (4.9 across c and 4.6 along c). The mean ε₁ first rises through zero at 1.94 eV, but with an ε₂ of 15 that is too damped to count as a plasmon. The lowest zero that is sharp, or has little loss, is the plasmon at 22.10 eV.", "Up to 8 eV, the mean ε₂ of the transitions between bands has a local peak of 19 at 5.0 eV. It is already over 1 at 0.3 eV, the lowest energy that is looked at, so no onset is given. A clear window, in which it stays under 1 just above the plasmon, is looked for only where the plasmon lies under 5 eV.", "At 633 nm, by axis, ε is −0.63 + 15i across c and 1.9 + 15i along c. Depending on the polarisation, it reflects 49% across c and 47% along c, a contrast of 3 points by the unrounded values.", "The absorption of a small sphere of it in water has no strong, clear peak between 0.5 and 5 eV, but rises to 29 μm² per μm³ by 5 eV. The sphere's plasmon needs ε₁ near −3.5 and a small ε₂.", "From 1.87 eV to 2.01 eV, ε₁ is negative for one polarisation and positive for another, and that is the widest of several such stretches. But to count as hyperbolic it has to be larger in size than ε₂ in both, and no such range is 0.05 eV wide. Within that stretch it comes nearest at 1.92 eV, where ε is −1.1 + 14i across c and 1.2 + 14i along c.", "The remaining notes are on the crystal's structure and ground state.", "DFT often gives a metal weak moments that the real one lacks, so this one's may not be real."]}, "run_times": {"this_property": ["r²SCAN single point with independent-particle optics (9 atoms, 726 k-points, 152 bands, k·p interpolation between the k-points, spin-polarised): 91 s on 16 vCPUs (AMD EPYC)."]}}